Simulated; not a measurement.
{"formula": "Ag2CdGeTeSe3", "space_group": "Cm", "property": "surface energy and band edges", "of": {"face": "(0 0 1)", "terminations": ["half a plane of Ag, with 2 Se at 1.50 Å beneath it as cut", "half a plane of Ag, with Te at 1.54 Å beneath it as cut"]}, "method": {"name": "r²SCAN+rVV10 on a slab", "program": "dft"}, "notes": ["The cut leaves half of one plane on each side, and a face that ends in a whole plane can have very different values.", "The cut breaks 8.4 Ag–Se (2.60 to 2.64 Å) and 2.8 Ag–Te (2.77 Å) bonds per nm², for the two new faces together.", "The slab's two sides differ, so its energy and stress are their means, and any pair of numbers is in the order of the terminations.", "The slab is bare and stoichiometric. A learned potential (PET-OMat) chose its cut.", "The values leave out spin–orbit coupling.", "The remaining notes are on the crystal's structure and ground state.", "r²SCAN+rVV10 puts Cu's and Ag's filled d levels too high, so such a compound's gap is typically 0.6 to 1.1 eV too narrow, and can close."], "caution": "Some of these results are doubtful; see the notes after them.", "values": {"mean_surface_energy_J_per_m2": null, "ionisation_energy_eV": null, "electron_affinity_eV": null}, "structure": {"cell": {"a": 8.529, "b": 8.358, "c": 7.38, "beta": 124.12}, "sites": [["Ag", "4b", 0, 0.2287, 0], ["Cd", "2a", 0.4705, 0, 0.4801], ["Ge", "2a", 0.9653, 0, 0.4816], ["Te", "2a", 0.3313, 0, 0.7476], ["Se", "2a", 0.8499, 0, 0.7087], ["Se", "4b", 0.3644, 0.2721, 0.2451]], "relaxed_in": "r²SCAN+rVV10", "starting_structure": "a calculated one from the Open Quantum Materials Database", "slab": {"atoms": 32, "thickness_A": 24.4, "surface_cell": {"a": 5.97, "b": 5.97, "gamma": 91.2}}}, "ground_state": {"method": "r²SCAN+rVV10", "program": "dft", "energy_above_hull_meV_per_atom": 40, "magnetic_order": "none"}, "notes_on_the_results": {"notes": ["As cut, the slab seems to have an electric field inside, from a polar cut or from charge that passes between its sides, and it wasn't relaxed. Another termination of this face needn't have one. Such a field tilts a slab's levels, and makes its energy depend on its thickness. So its figures are unreliable, and none is given as a value."], "on_the_method": {"known_error": "None applies, since it gives no value."}}, "run_times": {"this_property": ["The learned potential PET-OMat, first guess at the structure, which DFT may not use (8 atoms): 13 s on 4 vCPUs (AMD EPYC).", "The learned potential PET-OMat, screening and relaxations of candidate slabs, 4 runs (at most 128 atoms): from 48 s (1 face) to 3.6 min (14 faces) on 16 vCPUs, summing to 6.7 min.", "r²SCAN+rVV10 single point, 30 runs: from 21 s (32 atoms, 6 k-points, cell with vacuum) to 9.7 min (96 atoms, 25 k-points, cell with vacuum) on 16 vCPUs, summing to 77 min.", "r²SCAN+rVV10 single point, 2 runs (8 atoms, 150 k-points): 17 to 21 s each on 4 vCPUs (AMD EPYC).", "r²SCAN+rVV10 relaxation in a fixed cell, 7 runs (cell with vacuum): from 64 s (32 atoms, 8 k-points, 6 steps) to 3.7 min (64 atoms, 6 k-points, 9 steps) on 16 vCPUs (AMD EPYC), summing to 16 min.", "r²SCAN+rVV10 single point with band energies, 3 runs (cell with vacuum): from 3.5 min (48 atoms, 15 k-points, bands at 22 k-points) to 3.8 min (64 atoms, 12 k-points, bands at 17 k-points) on 16 vCPUs (AMD EPYC), summing to 11 min.", "r²SCAN+rVV10 single point with band energies, 2 runs (8 atoms, bands at 1 k-point): 16 s (75 k-points) and 19 s (100 k-points) on 4 vCPUs (AMD EPYC).", "HSE06 single point with band energies, 2 runs (8 atoms, 75 k-points): 38 s (bands at 1 k-point) and 47 s (bands at 5 k-points) on 16 vCPUs (AMD EPYC).", "HSE06 single point, 2 runs: 2.2 min (8 atoms, 75 k-points) and 24 min (32 atoms, 6 k-points, cell with vacuum) on 16 vCPUs.", "HSE06 single point, 2 runs (48 atoms, 6 k-points, cell with vacuum): 43 to 51 min each on 32 vCPUs (AMD EPYC).", "Together these used 87 vCPU-hours.", "These runs were for 7 cuts of its faces together."]}}